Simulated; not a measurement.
{"series": "As on Zr's site in different crystals", "what_changes": "the host, in order of its band gap", "about": "These values are gathered from the members' own records, and the series may have further members that aren't given here. A pair of members is compared in the methods that have both. The methods disagree on it if two put it in opposite orders, each by more than any stated margin, and it's otherwise too close to tell if one is within that margin. Signs are counted likewise. A percentage is null where the mean size is within the margin. Agreement between methods doesn't show that they're right.", "quantities": [{"quantity": "the donor level, at which it stops being positive, in eV below the conduction-band bottom", "methods_and_checks": ["Each member is one guest atom in a supercell at one k-point, corrected for the cell's size, and usually by a larger cell in r²SCAN, which in narrow gaps has four. With VASP its structures were searched for in PBEsol and relaxed in r²SCAN, with rVV10 where that is named. The hybrids HSE06 and DD-RSH-CAM, in our DFT code, start mainly from those and from each other's, and r²SCAN's levels are set against HSE06's band edges, so the three aren't independent. Spin–orbit coupling is left out. Where an element has several sites, members may be on different ones. A value that isn't settled is left out, and the members' own records have further doubts. On 104 measured levels r²SCAN was 14% of the gap off on average, which passed our mark. It missed on 3d metals on a site and in Ge. On 105 measured levels HSE06 was 13% of the gap off on average, which passed our mark. It missed on 3d metals on a site, on interstitials and in Ge. On 98 measured levels DD-RSH-CAM was 16% of the gap off on average, which passed our mark. It missed on 3d metals on a site, on interstitials, in Ge, on single acceptors, on interstitial hydrogen and on 3d metals. The tests of the method as it's run here weren't blind: the calculation, and our rules for which values count, were refined after results on those cases had been seen, though nothing was fitted to them. In earlier blind tests against measurement, all three passed our mark on hydrogen and missed it on single donors, and r²SCAN passed it on 3d metals and missed it on single acceptors. A level in the gap is never negative, so the tally of signs says nothing here."], "members": [{"member": "Pb2ZrTiO6 (R3m)", "note": "It is (+1/−1) in each method.", "r²SCAN": 1.76, "HSE06": 1.85, "DD-RSH-CAM": 2.12}, {"member": "ZrO2 (P2_1/c)", "note": "It is (+1/−1) in each method. It was also given starting structures that our other runs suggested, which other members may have lacked.", "r²SCAN": 2.89, "HSE06": 2.93, "DD-RSH-CAM": 3.25}, {"member": "HfZrO4 (Cmmm)", "note": "It is (+1/−1) in each method.", "r²SCAN": 2.6, "HSE06": 2.57, "DD-RSH-CAM": 2.95}, {"member": "HfZrO4 (P-1)", "note": "It is (+1/−1) in each method. It was also given starting structures that our other runs suggested, which other members may have lacked.", "r²SCAN": 3.16, "HSE06": 3.12, "DD-RSH-CAM": 3.49}, {"member": "ZrO2 (Pca2_1)", "note": "It is (+1/−1) in each method. It was also given starting structures that our other runs suggested, which other members may have lacked.", "r²SCAN": 3.02, "HSE06": 2.99, "DD-RSH-CAM": 3.24}, {"member": "HfZrO4 (P2_1)", "note": "It is (+1/−1) in each method. It was also given starting structures that our other runs suggested, which other members may have lacked.", "r²SCAN": 3.28, "HSE06": 3.2, "DD-RSH-CAM": 3.46}, {"member": "ZrO2 (P4_2/nmc)", "note": "It is (+1/−1) in each method.", "r²SCAN": 2.32, "HSE06": 2.31, "DD-RSH-CAM": 2.61}, {"member": "ZrSiO4 (I4_1/amd)", "note": "It is (+1/−1) in HSE06 and DD-RSH-CAM. It isn't settled in r²SCAN.", "HSE06": 4.61, "DD-RSH-CAM": 5.18}], "agreement": {"margin": 0.05, "all methods": {"on_each_member's_sign": {"agree": 8, "disagree": 0}, "on_each_pair's_order": {"agree": 26, "disagree": 0, "too_close_to_tell": 2}}, "DD-RSH-CAM against HSE06": {"on_each_member's_sign": {"agree": 8, "disagree": 0}, "on_each_pair's_order": {"agree": 26, "disagree": 0, "too_close_to_tell": 2}, "mean_difference": 0.34, "mean_absolute_difference_as_percent_of_the_mean_size": 11.5, "mean_absolute_difference_in_changes_between_members_as_percent_of_their_mean_size": 12.4}, "r²SCAN against HSE06": {"on_each_member's_sign": {"agree": 7, "disagree": 0}, "on_each_pair's_order": {"agree": 21, "disagree": 0}, "mean_difference": 0.00857, "mean_absolute_difference_as_percent_of_the_mean_size": 1.7, "mean_absolute_difference_in_changes_between_members_as_percent_of_their_mean_size": 11.3}}}, {"quantity": "the acceptor level, at which it turns negative, in eV above the valence-band top", "methods_and_checks": ["Each member is one guest atom in a supercell at one k-point, corrected for the cell's size, and usually by a larger cell in r²SCAN, which in narrow gaps has four. With VASP its structures were searched for in PBEsol and relaxed in r²SCAN, with rVV10 where that is named. The hybrids HSE06 and DD-RSH-CAM, in our DFT code, start mainly from those and from each other's, and r²SCAN's levels are set against HSE06's band edges, so the three aren't independent. Spin–orbit coupling is left out. Where an element has several sites, members may be on different ones. A value that isn't settled is left out, and the members' own records have further doubts. On 104 measured levels r²SCAN was 14% of the gap off on average, which passed our mark. It missed on 3d metals on a site and in Ge. On 105 measured levels HSE06 was 13% of the gap off on average, which passed our mark. It missed on 3d metals on a site, on interstitials and in Ge. On 98 measured levels DD-RSH-CAM was 16% of the gap off on average, which passed our mark. It missed on 3d metals on a site, on interstitials, in Ge, on single acceptors, on interstitial hydrogen and on 3d metals. The tests of the method as it's run here weren't blind: the calculation, and our rules for which values count, were refined after results on those cases had been seen, though nothing was fitted to them. In earlier blind tests against measurement, all three passed our mark on hydrogen and missed it on single donors, and r²SCAN passed it on 3d metals and missed it on single acceptors. A level in the gap is never negative, so the tally of signs says nothing here."], "members": [{"member": "Pb2ZrTiO6 (R3m)", "note": "It is (+1/−1) in each method.", "r²SCAN": 2.12, "HSE06": 2.07, "DD-RSH-CAM": 2.29}, {"member": "ZrO2 (P2_1/c)", "note": "It is (+1/−1) in each method. It was also given starting structures that our other runs suggested, which other members may have lacked.", "r²SCAN": 2.32, "HSE06": 2.36, "DD-RSH-CAM": 3.08}, {"member": "HfZrO4 (Cmmm)", "note": "It is (+1/−1) in each method.", "r²SCAN": 2.7, "HSE06": 2.79, "DD-RSH-CAM": 3.57}, {"member": "HfZrO4 (P-1)", "note": "It is (+1/−1) in each method. It was also given starting structures that our other runs suggested, which other members may have lacked.", "r²SCAN": 2.22, "HSE06": 2.33, "DD-RSH-CAM": 3.04}, {"member": "ZrO2 (Pca2_1)", "note": "It is (+1/−1) in each method. It was also given starting structures that our other runs suggested, which other members may have lacked.", "r²SCAN": 2.48, "HSE06": 2.54, "DD-RSH-CAM": 3.24}, {"member": "HfZrO4 (P2_1)", "note": "It is (+1/−1) in each method. It was also given starting structures that our other runs suggested, which other members may have lacked.", "r²SCAN": 2.42, "HSE06": 2.54, "DD-RSH-CAM": 3.26}, {"member": "ZrO2 (P4_2/nmc)", "note": "It is (+1/−1) in each method.", "r²SCAN": 3.39, "HSE06": 3.4, "DD-RSH-CAM": 4.03}, {"member": "ZrSiO4 (I4_1/amd)", "note": "It is (+1/−1) in HSE06 and DD-RSH-CAM. It rests on a trapped carrier's orbital in r²SCAN.", "r²SCAN": 2.02, "HSE06": 1.85, "DD-RSH-CAM": 2.81}], "agreement": {"margin": 0.05, "all methods": {"on_each_member's_sign": {"agree": 8, "disagree": 0}, "on_each_pair's_order": {"agree": 25, "disagree": 1, "too_close_to_tell": 2}}, "HSE06 against r²SCAN": {"on_each_member's_sign": {"agree": 8, "disagree": 0}, "on_each_pair's_order": {"agree": 26, "disagree": 0, "too_close_to_tell": 2}, "mean_difference": 0.0262, "mean_absolute_difference_as_percent_of_the_mean_size": 3.3, "mean_absolute_difference_in_changes_between_members_as_percent_of_their_mean_size": 23.1}, "DD-RSH-CAM against r²SCAN": {"on_each_member's_sign": {"agree": 8, "disagree": 0}, "on_each_pair's_order": {"agree": 25, "disagree": 1, "too_close_to_tell": 2}, "mean_difference": 0.706, "mean_absolute_difference_as_percent_of_the_mean_size": 28.7, "mean_absolute_difference_in_changes_between_members_as_percent_of_their_mean_size": 45.7}}}, {"quantity": "formation energy from the elements at 0 K, with the Fermi level in mid-gap, in eV", "methods_and_checks": ["The guest comes from its element at 0 K, and any atom that it replaces returns to its own, so no compound limits their chemical potentials. The Fermi level is in the middle of HSE06's gap, and each method has its own lowest charge there. The elements have r²SCAN's structures and magnetic orders in each method, but for weak moments and moves worth under 0.05 eV, and any change that r²SCAN found in a larger supercell is added in each. Unless it's noted otherwise, the r²SCAN and rev-vdW-DF2 values are VASP's, shifted by our DFT code's difference from it on single points in r²SCAN. The HSE06 value comes from the same code and supercells as its levels, with no dispersion forces. The rev-vdW-DF2 value comes from single points in VASP on r²SCAN's structures and spins, at each charge within 0.5 eV of the lowest in r²SCAN. HSE06's and rev-vdW-DF2's formation energies haven't been checked against measurements."], "members": [{"member": "Pb2ZrTiO6 (R3m)", "note": "HSE06's value rests on elemental Zr, and a hybrid is poorly suited to a metal with partly filled d bands.", "r²SCAN": 7.39, "HSE06": 7.31, "rev-vdW-DF2": 7.1}, {"member": "ZrO2 (P2_1/c)", "note": "HSE06's value rests on elemental Zr, and a hybrid is poorly suited to a metal with partly filled d bands. It was also given starting structures that our other runs suggested, which other members may have lacked.", "r²SCAN": 8.34, "HSE06": 8.17, "rev-vdW-DF2": 7.59}, {"member": "HfZrO4 (Cmmm)", "note": "The charge in mid-gap is +1 in r²SCAN, +1 in HSE06, −1 in rev-vdW-DF2. HSE06's value rests on elemental Zr, and a hybrid is poorly suited to a metal with partly filled d bands.", "r²SCAN": 8.38, "HSE06": 8.31, "rev-vdW-DF2": 7.46}, {"member": "HfZrO4 (P-1)", "note": "HSE06's value rests on elemental Zr, and a hybrid is poorly suited to a metal with partly filled d bands. It was also given starting structures that our other runs suggested, which other members may have lacked.", "r²SCAN": 8.28, "HSE06": 8.14, "rev-vdW-DF2": 7.56}, {"member": "ZrO2 (Pca2_1)", "note": "HSE06's value rests on elemental Zr, and a hybrid is poorly suited to a metal with partly filled d bands. It was also given starting structures that our other runs suggested, which other members may have lacked.", "r²SCAN": 8.33, "HSE06": 8.19, "rev-vdW-DF2": 7.51}, {"member": "HfZrO4 (P2_1)", "note": "HSE06's value rests on elemental Zr, and a hybrid is poorly suited to a metal with partly filled d bands. It was also given starting structures that our other runs suggested, which other members may have lacked.", "r²SCAN": 8.27, "HSE06": 8.16, "rev-vdW-DF2": 7.5}, {"member": "ZrO2 (P4_2/nmc)", "note": "HSE06's value rests on elemental Zr, and a hybrid is poorly suited to a metal with partly filled d bands.", "r²SCAN": 7.84, "HSE06": 7.6, "rev-vdW-DF2": 7.71}, {"member": "ZrSiO4 (I4_1/amd)", "note": "HSE06's value rests on elemental Zr, and a hybrid is poorly suited to a metal with partly filled d bands.", "r²SCAN": 9.89, "HSE06": 9.67, "rev-vdW-DF2": 8.75}], "agreement": {"margin": 0.1, "all methods": {"on_each_member's_sign": {"agree": 8, "disagree": 0}, "on_each_pair's_order": {"agree": 13, "disagree": 6, "too_close_to_tell": 9}}, "HSE06 against r²SCAN": {"on_each_member's_sign": {"agree": 8, "disagree": 0}, "on_each_pair's_order": {"agree": 19, "disagree": 0, "too_close_to_tell": 9}, "mean_difference": -0.146, "mean_absolute_difference_as_percent_of_the_mean_size": 1.8, "mean_absolute_difference_in_changes_between_members_as_percent_of_their_mean_size": 10.1}, "rev-vdW-DF2 against r²SCAN": {"on_each_member's_sign": {"agree": 8, "disagree": 0}, "on_each_pair's_order": {"agree": 13, "disagree": 5, "too_close_to_tell": 10}, "mean_difference": -0.693, "mean_absolute_difference_as_percent_of_the_mean_size": 8.3, "mean_absolute_difference_in_changes_between_members_as_percent_of_their_mean_size": 51.5}}}]}